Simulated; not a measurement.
{"formula": "CsK3Au2H6", "space_group": "P-3m1", "property": "effective masses", "method": {"name": "r²SCAN without spin–orbit coupling or phonons, as the bare bands' conductivity masses, averaged over each edge's carriers at 300 K", "program": "The DFT code and BoltzTraP2 26.3.1", "known_error": "In our tests against HSE06 with spin–orbit coupling, r²SCAN's mean masses were 8% off for the electrons of 12 semiconductors and 13% off for the holes of nine, which were mostly too light."}, "notes": ["A carrier's mass is the harmonic mean over directions.", "The distance to the next band is the least at one k-point, among the states within 0.1 eV of the edge.", "Spin–orbit coupling splits a degenerate valence top, and can make the holes' density-of-states mass lighter.", "The remaining notes are on the crystal's structure and ground state.", "The gap in r²SCAN is typically 20 to 30% too narrow, by our tests."], "values": {"electron_mass_mₑ": 0.81, "electron_masses_by_direction_mₑ": {"in the ab plane": 0.77, "along c": 0.93}, "electron_density_of_states_mass_mₑ": 0.81, "effective_density_of_conduction_states_at_300_K_per_cm3": 1.8e+19, "conduction_bottom_at": "Γ", "distance_to_the_next_conduction_band_eV": 1.53, "hole_mass_mₑ": 2.2, "hole_masses_by_direction_mₑ": {"in the ab plane": 2.0, "along c": 2.9}, "hole_density_of_states_mass_mₑ": 3.8, "effective_density_of_valence_states_at_300_K_per_cm3": 1.9e+20, "valence_top_at": "Γ", "distance_to_the_next_valence_band_eV": 0.0}, "structure": {"cell": {"a": 6.209, "c": 8.476}, "sites": [["Cs", "1a", 0, 0, 0], ["K", "1b", 0, 0, 0.5], ["K", "2d", "1/3", "2/3", 0.327], ["Au", "2d", "1/3", "2/3", 0.7147], ["H", "6i", 0.1747, 0.8253, 0.7153]], "relaxed_in": "r²SCAN", "starting_structure": "a calculated one from the Alexandria database"}, "ground_state": {"method": "r²SCAN", "program": "dft", "energy_above_hull_meV_per_atom": 60, "magnetic_order": "none"}, "notes_on_the_results": {"notes": ["Two bands meet at the valence top, to within 5 meV."]}, "run_times": {"this_property": ["r²SCAN single point with band energies (12 atoms, 36 k-points, bands at 31 k-points): 9 s on 4 vCPUs (Intel Xeon).", "r²SCAN single point with band energies, 4 runs (12 atoms, 36 k-points): from 5 s (bands at 177 k-points) to 11 s (bands at 140 k-points) on 16 vCPUs, summing to 29 s.", "BoltzTraP2, band interpolation and Boltzmann transport (12 atoms, 5 bands, 324 irreducible k-points): 4 s on 4 vCPUs (Intel Xeon).", "Together these used 8.6 vCPU-minutes."]}}